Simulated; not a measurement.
{"formula": "K2PbCl4F2", "space_group": "C2/m", "property": "Bader charges", "method": {"name": "r²SCAN+rVV10, with Bader's analysis of the density", "program": "our DFT code", "known_error": "In our tests on over 100 crystals, our DFT code's and VASP's mean charges of an element differed by 0.01 e in the median, and by about 0.3 e at most, in perchlorates, where our DFT code's match a calculation with all the electrons."}, "notes": ["A Bader charge is not an oxidation state: in a salt it's usually smaller, and in an alloy it also counts how the atoms share the space.", "Our own script averages the atoms' charges, and gives any maximum of the density on a bond between two like atoms of a non-metal or metalloid to those atoms.", "The values leave out spin–orbit coupling.", "The remaining notes are on the crystal's structure and ground state.", "The gap of a halide in r²SCAN+rVV10 is typically 25 to 35% too narrow, by our tests."], "caution": "The crystal's structure or ground state is in some doubt; see the notes after the results.", "structure": {"cell": {"a": 11.234, "b": 6.991, "c": 6.972, "beta": 127.19}, "sites": [["K", "4i", 0.2526, 0, 0.7029], ["Pb", "2a", 0, 0, 0], ["Cl", "8j", 0.0399, 0.2539, 0.7888], ["F", "4i", 0.2258, 0, 0.3011]], "relaxed_in": "r²SCAN+rVV10", "starting_structure": "a calculated one from the Alexandria database"}, "values": {"mean_charges_e": {"K": 0.89, "Pb": 1.99, "Cl": -0.58, "F": -0.72}, "mean_basin_volumes_Å3": {"K": 21.2, "Pb": 14.9, "Cl": 31.2, "F": 17.9}}, "ground_state": {"method": "r²SCAN+rVV10", "program": "our DFT code", "energy_above_hull_meV_per_atom": 25, "magnetic_order": "none"}, "notes_on_the_results": {"notes": ["The remaining notes are on the crystal's structure and ground state.", "The crystal's relaxation moved far from the starting structure."]}, "run_times": {"this_property": ["Our DFT code, r²SCAN+rVV10 single point with Bader charges (9 atoms, 192 k-points): 25 s on 4 vCPUs (Intel Xeon)."]}}